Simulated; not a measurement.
{"formula": "SrInAlGe2", "space_group": "P3m1", "property": "band gap", "method": {"name": "HSE06, without phonons or spin–orbit coupling, but for the values that name the coupling", "program": "dft", "known_error": "In our tests HSE06 closed several narrow gaps, of up to 0.3 eV, and an optical one of 0.75 eV. A zero can also be false where the real crystal has a lower symmetry."}, "notes": ["The change that spin–orbit coupling makes to the gap is from HSE06 made self-consistent with it."], "values": {"band_gap_eV": 0.0, "band_gap_with_spin_orbit_eV": 0.0}, "structure": {"cell": {"a": 4.375, "c": 7.55}, "sites": [["Sr", "1a", 0, 0, 0], ["In", "1b", "1/3", "2/3", 0.3723], ["Al", "1c", "2/3", "1/3", 0.6337], ["Ge", "1b", "1/3", "2/3", 0.7392], ["Ge", "1c", "2/3", "1/3", 0.2648]], "relaxed_in": "r²SCAN", "starting_structure": "a calculated one from the Open Quantum Materials Database"}, "ground_state": {"method": "r²SCAN", "program": "dft", "energy_above_hull_meV_per_atom": 36, "band_gap_eV": 0.0, "magnetic_order": "none"}, "notes_on_the_results": {"notes": ["The valence and conduction bands overlap, by at least 0.46 eV.", "With the coupling, the valence and conduction bands overlap, by at least 0.55 eV."]}, "run_times": {"this_property": ["HSE06 single point with band energies (5 atoms, 144 k-points, bands at 4 k-points): 24 s on 16 vCPUs (AMD EPYC).", "r²SCAN+SOC single point with band energies (5 atoms, 243 k-points, with a search for the band edges over many further k-points): 8 s on 16 vCPUs (AMD EPYC).", "HSE06+SOC single point with band energies (5 atoms, 144 k-points, bands at 3 k-points): 2.4 min on 16 vCPUs (AMD EPYC).", "Together these used 47 vCPU-minutes."]}}